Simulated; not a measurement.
{"formula": "CsSCN", "space_group": "Pnma", "property": "relaxed structure and ground state", "method": {"name": "r²SCAN", "program": "VASP 6.6.1", "in_general": "The crystal is relaxed with density functional theory in VASP, a plane-wave PAW code, using r²SCAN, a meta-GGA functional, with spin. DFT starts from a learned potential's guess (PET-MAD or PET-OMat) where that lies near the starting structure, and from the starting structure too where the guess goes far. A few collinear magnetic orders are tried wherever a moment survives, and the relaxation keeps the starting symmetry unless such an order lowers it. All this is at 0 K, for perfectly ordered crystals, without zero-point energy, spin–orbit coupling, a Hubbard U or long-range dispersion forces. VASP gives the energies, forces and stresses, and our own optimiser moves the atoms and the cell, with the stress corrected for the finite cutoff."}, "structure": {"cell": {"a": 8.044, "b": 6.309, "c": 8.417}, "sites": [["Cs", "4c", 0.1771, 0.25, 0.1078], ["C", "4c", 0.1739, 0.25, 0.5599], ["N", "4c", 0.287, 0.25, 0.4705], ["S", "4c", 0.0214, 0.25, 0.687]], "relaxed_in": "r²SCAN", "starting_structure": "a calculated one from the Materials Project", "before_relaxation": {"space_group": "Pnma", "cell": {"a": 8.129, "b": 6.44, "c": 8.51}, "sites": [["Cs", "4c", 0.1805, 0.25, 0.1048], ["C", "4c", 0.1735, 0.25, 0.5589], ["N", "4c", 0.285, 0.25, 0.4678], ["S", "4c", 0.0241, 0.25, 0.6874]]}}, "values": {"volume_Å3_per_atom": 26.7, "density_g_per_cm3": 2.97, "formation_energy_eV_per_atom": -0.564, "cohesive_energy_eV_per_atom": 4.57, "band_gap_eV": 4.77, "least_direct_gap_eV": 4.77, "magnetic_order": "none"}, "notes_on_the_results": {"notes": ["Relaxed CsSCN: space group Pnma, 16 atoms in the primitive cell, 26.70 Å³ per atom, 2.97 g/cm³", "Neighbours: Cs has 4 N (1 at 3.18, 1 at 3.21 and 2 at 3.37 Å), 3 C (2 at 3.40 and 1 at 3.81 Å) and 6 S at 3.72 to 4.03 Å [2 more C at 4.24 to 4.29 Å]. C has 1 N at 1.18 Å, 1 S at 1.63 Å (N–C–S 178°) and 2 Cs at 3.40 Å. N has 1 C at 1.18 Å and 4 Cs (1 at 3.18, 1 at 3.21 and 2 at 3.37 Å). S has 1 C at 1.63 Å and 6 Cs at 3.72 to 4.03 Å.", "Formation energy: −0.564 eV per atom, from bcc Cs (space group Im-3m), graphite (space group P6_3/mmc), N₂ molecules and orthorhombic S₈ (space group Fddd).", "Magnetism: no moments survive from a start with parallel spins.", "Band gap (r²SCAN): 4.77 eV, direct, at a point near k = (0, 0.25, 0.5). The valence bands are as high at the zone-boundary point k = (0, 0, 0.5), to within 0.01 eV. Here k is in the reciprocal axes of the conventional cell."]}, "run_times": {"this_calculation": ["VASP, r²SCAN single point, 2 runs (16 atoms): 4.5 min (3×3×3 k-mesh, spin-polarised, light settings) and 6.3 min (48 k-points) on 4 vCPUs.", "The learned potential PET-OMat, finite-difference Hessian to precondition DFT's relaxation (16 atoms): 10 s on 4 vCPUs (Intel Xeon).", "VASP, r²SCAN relaxation (16 atoms, 3×3×3 k-mesh, 5 steps): 3.7 min on 16 vCPUs (AMD EPYC).", "VASP, r²SCAN single point with band energies (16 atoms, 24 k-points, bands at 104 k-points): 6.8 min on 16 vCPUs (Intel Xeon).", "Together these used 3.5 vCPU-hours."]}}